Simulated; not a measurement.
{"formula": "Ca2MnPt3", "space_group": "R-3m", "property": "surface energy and work function", "of": {"face": "(0 1 -1 2)", "terminations": ["half a plane of Ca, with 2 Pt at 0.96 Å beneath it as cut", "half a plane of Ca, with MnPt at 0.96 Å beneath it as cut"]}, "method": {"name": "r²SCAN on a slab", "program": "dft", "known_error": "In our r²SCAN tests on four faces of Fe and Ni, work functions were 0.25 to 1.0 eV too low, and Fe's mean surface energy matched measurement; other magnets' are untested."}, "notes": ["The slab was started in the crystal's magnetic order, and no other was tried at the face.", "The surface stress is rough: in our test on one face of a metal, it went from 0.8 to 1.9 N/m with the mesh and the thickness.", "The moments are sizes, for each element's outermost atoms, however deep those lie. Each is within a sphere whose radius is about 0.4 of its atom's shortest bond, so a change in that bond at the face changes the value by that alone.", "The cut leaves half of one plane on each side, and a face that ends in a whole plane can have very different values.", "The cut breaks 25.5 Ca–Pt (3.06 to 3.20 Å), 8.5 Ca–Mn (3.27 Å), 6.8 Ca–Ca (3.12 to 3.39 Å), 6.8 Mn–Pt (2.63 Å) and 6.8 Pt–Pt (2.79 Å) bonds per nm², for the two new faces together.", "The slab's two sides differ, so its energy and stress are their means, and any pair of numbers is in the order of the terminations.", "The slab is bare and stoichiometric. A learned potential (PET-OMat) chose its cut and starting positions, from which r²SCAN relaxed it, with its middle held. A reconstruction may have been missed, and no other thickness was tried.", "The values leave out spin–orbit coupling.", "The remaining notes are on the crystal's structure and ground state.", "r²SCAN can give a metal moments that are too large, or that the real one lacks, and can choose the wrong order."], "values": {"mean_surface_energy_J_per_m2": 1.31, "work_function_eV": [3.22, 3.18], "mean_tensile_surface_stress_averaged_over_directions_N_per_m": 1.1, "outer_atoms_move_out_from_slab_middle_A": [{"Ca": -0.05}, {"Ca": -0.1}], "moment_within_spheres_of_topmost_atoms_μB": [{"Mn": 3.91}, {"Mn": 4.13}], "their_moment_within_spheres_in_the_crystal_μB": [{"Mn": 3.93}, {"Mn": 3.93}]}, "structure": {"cell": {"a": 5.585, "c": 12.476}, "sites": [["Ca", "6c", 0, 0, 0.3751], ["Mn", "3a", 0, 0, 0], ["Pt", "9d", 0.5, 0, 0.5]], "relaxed_in": "r²SCAN", "starting_structure": "a guess, made by putting other elements into another crystal's structure, and relaxing or resizing it with learned potentials", "slab": {"atoms": 72, "thickness_A": 11.5, "surface_cell": {"a": 10.52, "b": 11.17, "gamma": 90.0}}}, "ground_state": {"method": "r²SCAN", "program": "dft", "energy_above_hull_meV_per_atom": 0, "magnetic_order": "antiferromagnetic"}, "notes_on_the_results": {"notes": ["Another cut of this face gives 1.26 J/m², as the mean of its two sides."]}, "run_times": {"this_property": ["The learned potential PET-OMat, first guess at the structure, which DFT may not use (12 atoms): 9 s on 4 vCPUs (AMD EPYC).", "The learned potential PET-OMat, screening and relaxations of candidate slabs, 3 runs (at most 96 atoms): from 38 s (1 face) to 2.5 min (12 faces) on 16 vCPUs, summing to 4.4 min.", "r²SCAN relaxation in a fixed cell, 6 runs (spin-polarised, cell with vacuum): from 94 s (24 atoms, 49 k-points, 4 steps) to 15 min (72 atoms, 16 k-points, 5 steps) on 16 vCPUs (Intel Xeon), summing to 38 min.", "r²SCAN single point, 12 runs (spin-polarised): from 65 s (12 atoms, 800 k-points) to 26 min (72 atoms, 30 k-points, cell with vacuum) on 16 vCPUs, summing to 63 min.", "Together these used 28 vCPU-hours.", "These runs were for 6 cuts of its faces together."]}}